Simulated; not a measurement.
{"formula": "ScNb2Al4", "space_group": "I4/mmm", "property": "Bader charges", "method": {"name": "r²SCAN, with Bader's analysis of the density", "program": "our DFT code", "known_error": "In our tests on over 100 crystals, our DFT code's and VASP's mean charges of an element differed by 0.01 e in the median, and by about 0.3 e at most, in perchlorates, where our DFT code's match a calculation with all the electrons."}, "notes": ["A Bader charge is not an oxidation state: in a salt it's usually smaller, and in an alloy it also counts how the atoms share the space.", "Our own script averages the atoms' charges, and gives any maximum of the density on a bond between two like atoms of a non-metal or metalloid to those atoms.", "Electrons between the atoms, as in an electride, count as an atom's unless the density has a maximum there."], "values": {"mean_charges_e": {"Sc": 1.51, "Nb": 0.0, "Al": -0.38}, "mean_basin_volumes_Å3": {"Sc": 12.5, "Nb": 19.2, "Al": 18.4}}, "structure": {"cell": {"a": 6.766, "c": 5.448}, "sites": [["Sc", "2a", 0, 0, 0], ["Nb", "4d", 0, 0.5, 0.25], ["Al", "8h", 0.3031, 0.3031, 0]], "relaxed_in": "r²SCAN", "starting_structure": "a calculated one, made by putting other elements into a structure from the Materials Project or the Crystallography Open Database and relaxing it with the learned potential PET-OMat"}, "ground_state": {"method": "r²SCAN", "program": "our DFT code", "energy_above_hull_meV_per_atom": 17, "magnetic_order": "none"}, "run_times": {"this_property": ["Our DFT code, r²SCAN single point with Bader charges (7 atoms, 9×9×9 k-mesh): 14 s on 4 vCPUs (AMD EPYC)."]}}